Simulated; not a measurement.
{"material": "amorphous Hf₀.₆Sc₀.₄O₁.₃₁N₀.₃₃ on GaN", "family": "amorphous insulators on GaN and silicon carbide", "design": {"channel": "GaN", "host": "Hf", "guest": "Sc", "share": 0.4, "nitrogen": 0.2}, "what": "one periodic stack of amorphous Hf₀.₆Sc₀.₄O₁.₃₁N₀.₃₃ and GaN(0001), with two interfaces", "formula": "Ga120Hf25Sc17H18N135O62", "method": "Quenched from the melt with the learned potential PET-MAD, and partly relaxed in r²SCAN with the channel's inner planes held. The barriers use this stack's line-up, HSE06 edges for the channel, and dielectric-dependent PBE0 edges for the vibrating glass. The channel is two mirrored halves, whose backs are capped with hydrogen and face each other across a gap.", "check_against_measurements": {"summary": "Barriers for holes were compared with 18 photoemission values from three groups, mostly of simple oxides on GaN. A change of insulator within one group's values was 0.63 eV off, against 1.03 eV for predicting no change, but among the metal oxides alone it was hardly better than predicting no change. Barriers for electrons failed the same check (1.6 eV off, no better than no change), and oxynitrides, the interface's own dipole and the other properties are unchecked.", "properties": {"barrier for holes": {"bar": "missed, with an error in a change of 0.63 eV, where 0.5 was allowed and predicting no change gives 1.03", "least_change_taken_as_resolved": "0.65 eV"}}, "failed": {"barrier for electrons": "an error in a change of 1.63 eV, against a bar of 0.50 and 1.60 for predicting no change"}}, "known_limit": "Against 12 measured cases on GaN and SiC, ten of this method's conduction edges were within about 0.8 eV, as often high as low. MgO's was about 3 eV too low, and that of an oxide of Al and Ti 1.5 eV too high. So a change in the barrier for electrons between insulators was no better than predicting none.", "caveats": ["By our own rule, a cell is partly crystallised if its cations' strongest Bragg peak is over half a perfect crystal's. Glassy ones have 0.15 to 0.4 of it, and some lie between.", "The hybrid's gaps of these glasses can miss those of real films by about 2 eV either way. Silica's is 9.9 eV against a measured 8.9 (Afanas'ev and Stesmans, 2000), and MgO's barriers on GaN are 2.3 eV for holes and 0.1 for electrons, against a measured 1.2 and 2.8 (Supardan and colleagues, 2019)."], "against_photoemission": "This very pair wasn't compared. In the check's HfO₂ on GaN, the barrier for holes is 0.31 eV above the median of 2 series of measurements (whose values span 1.3 eV). Nitrogen moves the valence edge, and this design may miss by another amount.", "quench_ps": 13.8, "partly_crystallised": false, "strongest_bragg_peak_of_the_cations": 0.291, "barriers_ev": {"electrons": 1.242, "holes": 0.186}, "r2scan_gap_at_one_k_point_ev": 1.748, "largest_force_left_ev_angstrom": 0.188, "structure_from_learned_potential": {"lattice_angstrom": [[9.567, 5.524, 0.0], [-9.567, 5.524, 0.0], [0.0, 0.0, 44.552]], "sites_fractional": [["Ga", 0.9988, 0.4969, 0.6291], ["Ga", 0.1636, 0.83, 0.6302], ["Ga", 0.9941, 0.9937, 0.6295], ["Ga", 0.1624, 0.328, 0.6318], ["Ga", 0.3264, 0.6612, 0.6289], ["Ga", 0.332, 0.1647, 0.6274], ["Ga", 0.4932, 0.4936, 0.6277], ["Ga", 0.6612, 0.8253, 0.629], ["Ga", 0.4973, 0.9965, 0.6279], ["Ga", 0.6639, 0.3279, 0.6276], ["Ga", 0.8227, 0.6582, 0.6305], ["Ga", 0.829, 0.1577, 0.6297], ["N", 0.162, 0.664, 0.6147], ["N", 0.3305, 0.996, 0.6147], ["N", 0.1614, 0.1617, 0.6159], ["N", 0.3248, 0.494, 0.6152], ["N", 0.4961, 0.8286, 0.6153], ["N", 0.499, 0.3297, 0.6141], ["N", 0.6603, 0.6612, 0.6144], ["N", 0.8283, 0.9927, 0.6151], ["N", 0.6652, 0.1607, 0.6146], ["N", 0.8317, 0.4964, 0.615], ["N", 0.994, 0.8267, 0.616], ["N", 0.9956, 0.3269, 0.6165], ["Ga", 0.1661, 0.6667, 0.5712], ["Ga", 0.3327, 0.9991, 0.5711], ["Ga", 0.1655, 0.1663, 0.5717], ["Ga", 0.3317, 0.499, 0.5715], ["Ga", 0.4997, 0.8326, 0.5713], ["Ga", 0.5003, 0.3331, 0.5706], ["Ga", 0.6665, 0.6663, 0.5711], ["Ga", 0.8328, 0.9991, 0.5713], ["Ga", 0.6669, 0.166, 0.571], ["Ga", 0.8337, 0.5003, 0.5714], ["Ga", 0.9992, 0.8323, 0.5719], ["Ga", 0.9998, 0.3326, 0.572], ["N", 0.0, 0.5, 0.5571], ["N", 0.1667, 0.8333, 0.5571], ["N", 0.0, 0.0, 0.5571], ["N", 0.1667, 0.3333, 0.5571], ["N", 0.3333, 0.6667, 0.5571], ["N", 0.3333, 0.1667, 0.5571], ["N", 0.5, 0.5, 0.5571], ["N", 0.6667, 0.8333, 0.5571], ["N", 0.5, 0.0, 0.5571], ["N", 0.6667, 0.3333, 0.5571], ["N", 0.8333, 0.6667, 0.5571], ["N", 0.8333, 0.1667, 0.5571], ["Ga", 0.0, 0.5, 0.5132], ["Ga", 0.1667, 0.8333, 0.5132], ["Ga", 0.0, 0.0, 0.5132], ["Ga", 0.1667, 0.3333, 0.5132], ["Ga", 0.3333, 0.6667, 0.5132], ["Ga", 0.3333, 0.1667, 0.5132], ["Ga", 0.5, 0.5, 0.5132], ["Ga", 0.6667, 0.8333, 0.5132], ["Ga", 0.5, 0.0, 0.5132], ["Ga", 0.6667, 0.3333, 0.5132], ["Ga", 0.8333, 0.6667, 0.5132], ["Ga", 0.8333, 0.1667, 0.5132], ["N", 0.1667, 0.6667, 0.4988], ["N", 0.3333, 1.0, 0.4988], ["N", 0.1667, 0.1667, 0.4988], ["N", 0.3333, 0.5, 0.4988], ["N", 0.5, 0.8333, 0.4988], ["N", 0.5, 0.3333, 0.4988], ["N", 0.6667, 0.6667, 0.4988], ["N", 0.8333, 1.0, 0.4988], ["N", 0.6667, 0.1667, 0.4988], ["N", 0.8333, 0.5, 0.4988], ["N", 0.0, 0.8333, 0.4988], ["N", 1.0, 0.3333, 0.4988], ["Ga", 0.1667, 0.6667, 0.4549], ["Ga", 0.3333, 1.0, 0.4549], ["Ga", 0.1667, 0.1667, 0.4549], ["Ga", 0.3333, 0.5, 0.4549], ["Ga", 0.5, 0.8333, 0.4549], ["Ga", 0.5, 0.3333, 0.4549], ["Ga", 0.6667, 0.6667, 0.4549], ["Ga", 0.8333, 1.0, 0.4549], ["Ga", 0.6667, 0.1667, 0.4549], ["Ga", 0.8333, 0.5, 0.4549], ["Ga", 0.0, 0.8333, 0.4549], ["Ga", 1.0, 0.3333, 0.4549], ["N", 0.0, 0.5, 0.4405], ["N", 0.1667, 0.8333, 0.4405], ["N", 0.0, 0.0, 0.4405], ["N", 0.1667, 0.3333, 0.4405], ["N", 0.3333, 0.6667, 0.4405], ["N", 0.3333, 0.1667, 0.4405], ["N", 0.5, 0.5, 0.4405], ["N", 0.6667, 0.8333, 0.4405], ["N", 0.5, 0.0, 0.4405], ["N", 0.6667, 0.3333, 0.4405], ["N", 0.8333, 0.6667, 0.4405], ["N", 0.8333, 0.1667, 0.4405], ["Ga", 0.0, 0.5, 0.3966], ["Ga", 0.1667, 0.8333, 0.3966], ["Ga", 0.0, 0.0, 0.3966], ["Ga", 0.1667, 0.3333, 0.3966], ["Ga", 0.3333, 0.6667, 0.3966], ["Ga", 0.3333, 0.1667, 0.3966], ["Ga", 0.5, 0.5, 0.3966], ["Ga", 0.6667, 0.8333, 0.3966], ["Ga", 0.5, 0.0, 0.3966], ["Ga", 0.6667, 0.3333, 0.3966], ["Ga", 0.8333, 0.6667, 0.3966], ["Ga", 0.8333, 0.1667, 0.3966], ["N", 0.1667, 0.6667, 0.3822], ["N", 0.3333, 1.0, 0.3822], ["N", 0.1667, 0.1667, 0.3822], ["N", 0.3333, 0.5, 0.3822], ["N", 0.5, 0.8333, 0.3822], ["N", 0.5, 0.3333, 0.3822], ["N", 0.6667, 0.6667, 0.3822], ["N", 0.8333, 1.0, 0.3822], ["N", 0.6667, 0.1667, 0.3822], ["N", 0.8333, 0.5, 0.3822], ["N", 0.0, 0.8333, 0.3822], ["N", 1.0, 0.3333, 0.3822], ["H", 0.3333, 1.0, 0.3593], ["H", 0.1667, 0.1667, 0.3593], ["H", 0.3333, 0.5, 0.3593], ["H", 0.5, 0.8333, 0.3593], ["H", 0.6667, 0.6667, 0.3593], ["H", 0.6667, 0.1667, 0.3593], ["H", 0.8333, 0.5, 0.3593], ["H", 0.0, 0.8333, 0.3593], ["H", 1.0, 0.3333, 0.3593], ["Ga", 0.0055, 0.5002, 0.0013], ["Ga", 0.1692, 0.8371, 0.0007], ["Ga", 0.0013, 0.0072, 0.9987], ["Ga", 0.1699, 0.3381, 0.004], ["Ga", 0.3365, 0.6727, 0.0018], ["Ga", 0.3396, 0.1691, 0.0005], ["Ga", 0.5041, 0.504, 0.9988], ["Ga", 0.6682, 0.8314, 0.0001], ["Ga", 0.5042, 0.0043, 0.9979], ["Ga", 0.6696, 0.3354, 0.9998], ["Ga", 0.8372, 0.6709, 0.0004], ["Ga", 0.8361, 0.1693, 0.9992], ["N", 0.1677, 0.6695, 0.0149], ["N", 0.3368, 0.0021, 0.0145], ["N", 0.1721, 0.1691, 0.0147], ["N", 0.3405, 0.507, 0.015], ["N", 0.5053, 0.8388, 0.014], ["N", 0.5051, 0.3386, 0.0137], ["N", 0.67, 0.6669, 0.0144], ["N", 0.8323, 0.0012, 0.0142], ["N", 0.6696, 0.17, 0.0136], ["N", 0.8365, 0.5027, 0.0135], ["N", 0.0018, 0.8378, 0.0137], ["N", 0.9993, 0.3328, 0.0158], ["Ga", 0.1668, 0.6671, 0.0588], ["Ga", 0.3342, 0.0004, 0.0583], ["Ga", 0.1672, 0.166, 0.0585], ["Ga", 0.3352, 0.5014, 0.0588], ["Ga", 0.5014, 0.8349, 0.0581], ["Ga", 0.5007, 0.3343, 0.0581], ["Ga", 0.6669, 0.6667, 0.0584], ["Ga", 0.8334, 0.0003, 0.058], ["Ga", 0.667, 0.1667, 0.0578], ["Ga", 0.8335, 0.5002, 0.0581], ["Ga", 0.0003, 0.8343, 0.058], ["Ga", 0.999, 0.3326, 0.0591], ["N", 0.0, 0.5, 0.0727], ["N", 0.1667, 0.8333, 0.0727], ["N", 0.0, 0.0, 0.0727], ["N", 0.1667, 0.3333, 0.0727], ["N", 0.3333, 0.6667, 0.0727], ["N", 0.3333, 0.1667, 0.0727], ["N", 0.5, 0.5, 0.0727], ["N", 0.6667, 0.8333, 0.0727], ["N", 0.5, 0.0, 0.0727], ["N", 0.6667, 0.3333, 0.0727], ["N", 0.8333, 0.6667, 0.0727], ["N", 0.8333, 0.1667, 0.0727], ["Ga", 0.0, 0.5, 0.1166], ["Ga", 0.1667, 0.8333, 0.1166], ["Ga", 0.0, 0.0, 0.1166], ["Ga", 0.1667, 0.3333, 0.1166], ["Ga", 0.3333, 0.6667, 0.1166], ["Ga", 0.3333, 0.1667, 0.1166], ["Ga", 0.5, 0.5, 0.1166], ["Ga", 0.6667, 0.8333, 0.1166], ["Ga", 0.5, 0.0, 0.1166], ["Ga", 0.6667, 0.3333, 0.1166], ["Ga", 0.8333, 0.6667, 0.1166], ["Ga", 0.8333, 0.1667, 0.1166], ["N", 0.1667, 0.6667, 0.131], ["N", 0.3333, 1.0, 0.131], ["N", 0.1667, 0.1667, 0.131], ["N", 0.3333, 0.5, 0.131], ["N", 0.5, 0.8333, 0.131], ["N", 0.5, 0.3333, 0.131], ["N", 0.6667, 0.6667, 0.131], ["N", 0.8333, 1.0, 0.131], ["N", 0.6667, 0.1667, 0.131], ["N", 0.8333, 0.5, 0.131], ["N", 0.0, 0.8333, 0.131], ["N", 1.0, 0.3333, 0.131], ["Ga", 0.1667, 0.6667, 0.1749], ["Ga", 0.3333, 1.0, 0.1749], ["Ga", 0.1667, 0.1667, 0.1749], ["Ga", 0.3333, 0.5, 0.1749], ["Ga", 0.5, 0.8333, 0.1749], ["Ga", 0.5, 0.3333, 0.1749], ["Ga", 0.6667, 0.6667, 0.1749], ["Ga", 0.8333, 1.0, 0.1749], ["Ga", 0.6667, 0.1667, 0.1749], ["Ga", 0.8333, 0.5, 0.1749], ["Ga", 0.0, 0.8333, 0.1749], ["Ga", 1.0, 0.3333, 0.1749], ["N", 0.0, 0.5, 0.1893], ["N", 0.1667, 0.8333, 0.1893], ["N", 0.0, 0.0, 0.1893], ["N", 0.1667, 0.3333, 0.1893], ["N", 0.3333, 0.6667, 0.1893], ["N", 0.3333, 0.1667, 0.1893], ["N", 0.5, 0.5, 0.1893], ["N", 0.6667, 0.8333, 0.1893], ["N", 0.5, 0.0, 0.1893], ["N", 0.6667, 0.3333, 0.1893], ["N", 0.8333, 0.6667, 0.1893], ["N", 0.8333, 0.1667, 0.1893], ["Ga", 0.0, 0.5, 0.2332], ["Ga", 0.1667, 0.8333, 0.2332], ["Ga", 0.0, 0.0, 0.2332], ["Ga", 0.1667, 0.3333, 0.2332], ["Ga", 0.3333, 0.6667, 0.2332], ["Ga", 0.3333, 0.1667, 0.2332], ["Ga", 0.5, 0.5, 0.2332], ["Ga", 0.6667, 0.8333, 0.2332], ["Ga", 0.5, 0.0, 0.2332], ["Ga", 0.6667, 0.3333, 0.2332], ["Ga", 0.8333, 0.6667, 0.2332], ["Ga", 0.8333, 0.1667, 0.2332], ["N", 0.1667, 0.6667, 0.2476], ["N", 0.3333, 1.0, 0.2476], ["N", 0.1667, 0.1667, 0.2476], ["N", 0.3333, 0.5, 0.2476], ["N", 0.5, 0.8333, 0.2476], ["N", 0.5, 0.3333, 0.2476], ["N", 0.6667, 0.6667, 0.2476], ["N", 0.8333, 1.0, 0.2476], ["N", 0.6667, 0.1667, 0.2476], ["N", 0.8333, 0.5, 0.2476], ["N", 0.0, 0.8333, 0.2476], ["N", 1.0, 0.3333, 0.2476], ["H", 0.3333, 1.0, 0.2704], ["H", 0.1667, 0.1667, 0.2704], ["H", 0.3333, 0.5, 0.2704], ["H", 0.5, 0.8333, 0.2704], ["H", 0.6667, 0.6667, 0.2704], ["H", 0.6667, 0.1667, 0.2704], ["H", 0.8333, 0.5, 0.2704], ["H", 0.0, 0.8333, 0.2704], ["H", 1.0, 0.3333, 0.2704], ["N", 0.7972, 0.6368, 0.6726], ["O", 0.2509, 0.0808, 0.7249], ["O", 0.1775, 0.2205, 0.8522], ["O", 0.9177, 0.1218, 0.7262], ["O", 0.8044, 0.4859, 0.7728], ["O", 0.2075, 0.4752, 0.8568], ["O", 0.3523, 0.0842, 0.8331], ["O", 0.6779, 0.3416, 0.9558], ["O", 0.9156, 0.1519, 0.9011], ["Sc", 0.2862, 0.0661, 0.877], ["Hf", 0.8494, 0.4994, 0.9369], ["O", 0.9589, 0.9665, 0.6716], ["Sc", 0.0339, 0.8801, 0.9337], ["O", 0.6828, 0.8129, 0.958], ["O", 0.3862, 0.0007, 0.9033], ["Hf", 0.8102, 0.9881, 0.9345], ["O", 0.5472, 0.9062, 0.7845], ["Hf", 0.495, 0.7901, 0.8708], ["Hf", 0.609, 0.7845, 0.7615], ["O", 0.1657, 0.5171, 0.7241], ["N", 0.168, 0.843, 0.6729], ["O", 0.3427, 0.8549, 0.7197], ["Hf", 0.7321, 0.1049, 0.8758], ["Sc", 0.1659, 0.6654, 0.6989], ["Hf", 0.3003, 0.5855, 0.8172], ["O", 0.3367, 0.6878, 0.96], ["N", 0.1434, 0.0479, 0.9067], ["O", 0.4986, 0.6665, 0.8376], ["O", 0.0464, 0.9231, 0.8512], ["Hf", 0.5084, 0.1745, 0.931], ["O", 0.3216, 0.9457, 0.778], ["Hf", 0.9224, 0.9039, 0.8149], ["N", 0.2998, 0.7578, 0.8406], ["Sc", 0.9832, 0.8092, 0.6899], ["Hf", 0.619, 0.5554, 0.82], ["O", 0.8345, 0.3241, 0.7168], ["O", 0.2125, 0.3634, 0.7973], ["N", 0.6467, 0.9211, 0.9002], ["Hf", 0.1547, 0.9576, 0.7625], ["N", 0.205, 0.362, 0.911], ["O", 0.6338, 0.9606, 0.7233], ["O", 0.4836, 0.6746, 0.7233], ["Hf", 0.8131, 0.9644, 0.6992], ["O", 0.5117, 0.5263, 0.9567], ["O", 0.6674, 0.229, 0.8965], ["Sc", 0.8853, 0.4231, 0.8065], ["O", 0.1777, 0.3581, 0.9633], ["O", 0.4355, 0.4103, 0.8376], ["N", 0.8537, 0.2901, 0.8462], ["Hf", 0.676, 0.6605, 0.9256], ["O", 0.4692, 0.4737, 0.6681], ["Hf", 0.9043, 0.7337, 0.873], ["O", 0.6287, 0.172, 0.7807], ["O", 0.9775, 0.6454, 0.7194], ["Sc", 0.4934, 0.9973, 0.7523], ["O", 0.8405, 0.6619, 0.9567], ["Sc", 0.3447, 0.5328, 0.938], ["Sc", 0.6787, 0.1632, 0.6957], ["Hf", 0.5935, 0.586, 0.7006], ["O", 0.814, 0.1223, 0.6717], ["O", 0.089, 0.7545, 0.8976], ["O", 0.4113, 0.2627, 0.8961], ["O", 0.3396, 0.1668, 0.6688], ["Sc", 0.4797, 0.8153, 0.6932], ["O", 0.999, 0.4834, 0.9595], ["Hf", 0.1369, 0.6272, 0.8733], ["O", 0.3635, 0.1885, 0.9584], ["O", 0.8093, 0.9514, 0.7816], ["N", 0.7815, 0.7288, 0.8377], ["N", 0.1153, 0.077, 0.7891], ["Hf", 0.0434, 0.2964, 0.8311], ["O", 0.172, 0.837, 0.9584], ["Hf", 0.4095, 0.9478, 0.8201], ["O", 0.6914, 0.4944, 0.7244], ["Sc", 0.7376, 0.076, 0.8051], ["O", 0.956, 0.5901, 0.8521], ["O", 0.6724, 0.6507, 0.7776], ["O", 0.9823, 0.7892, 0.7859], ["Sc", 0.0266, 0.3293, 0.7053], ["O", 0.745, 0.7742, 0.7255], ["Hf", 0.3326, 0.8455, 0.9355], ["O", 0.3164, 0.677, 0.6699], ["Hf", 0.3323, 0.0101, 0.6935], ["O", 0.5287, 0.1617, 0.7244], ["Hf", 0.8498, 0.6777, 0.7524], ["N", 0.0034, 0.0235, 0.9568], ["O", 0.0062, 0.4991, 0.6718], ["Hf", 0.0199, 0.1709, 0.7662], ["N", 0.5869, 0.9881, 0.8433], ["Sc", 0.0132, 0.0601, 0.878], ["O", 0.6836, 0.3146, 0.6687], ["O", 0.4994, 0.0019, 0.6707], ["Hf", 0.3439, 0.3911, 0.879], ["Hf", 0.6141, 0.3239, 0.7585], ["O", 0.4132, 0.6335, 0.7786], ["O", 0.3204, 0.7072, 0.9005], ["Hf", 0.7816, 0.4072, 0.8695], ["Sc", 0.2003, 0.1965, 0.9391], ["O", 0.4311, 0.4234, 0.7243], ["O", 0.8467, 0.1691, 0.957], ["N", 0.4937, 0.0132, 0.9559], ["N", 0.8536, 0.8402, 0.9062], ["Sc", 0.2863, 0.2724, 0.6995], ["O", 0.9584, 0.4534, 0.9026], ["O", 0.8965, 0.066, 0.8383], ["N", 0.9245, 0.2502, 0.7903], ["O", 0.0889, 0.5077, 0.8118], ["N", 0.7586, 0.5489, 0.9002], ["Sc", 0.0161, 0.3311, 0.932], ["Sc", 0.3086, 0.2411, 0.8119], ["O", 0.4937, 0.5906, 0.8998], ["O", 0.1631, 0.29, 0.7344], ["O", 0.7009, 0.4323, 0.8312], ["O", 0.6444, 0.8113, 0.6716], ["Sc", 0.3113, 0.4901, 0.7461], ["Hf", 0.8291, 0.4824, 0.693], ["O", 0.9955, 0.8735, 0.7325], ["O", 0.1501, 0.3079, 0.6734], ["O", 0.479, 0.3369, 0.7833]]}, "structure_after_r2scan": {"lattice_angstrom": [[9.567, 5.524, 0.0], [-9.567, 5.524, 0.0], [0.0, 0.0, 44.552]], "sites_fractional": [["Ga", 0.9999, 0.5001, 0.6295], ["Ga", 0.1648, 0.834, 0.6306], ["Ga", 0.9945, 0.9968, 0.6301], ["Ga", 0.1633, 0.3311, 0.6317], ["Ga", 0.3278, 0.6648, 0.6294], ["Ga", 0.3328, 0.1679, 0.6273], ["Ga", 0.4938, 0.4964, 0.6284], ["Ga", 0.6627, 0.8284, 0.6298], ["Ga", 0.4984, 0.0004, 0.6282], ["Ga", 0.6652, 0.3312, 0.6281], ["Ga", 0.823, 0.661, 0.6309], ["Ga", 0.8302, 0.161, 0.6302], ["N", 0.1634, 0.6672, 0.615], ["N", 0.3318, 0.9995, 0.6147], ["N", 0.1618, 0.1642, 0.6159], ["N", 0.3263, 0.4974, 0.6154], ["N", 0.4977, 0.8321, 0.6157], ["N", 0.5003, 0.3333, 0.6142], ["N", 0.6604, 0.6637, 0.6148], ["N", 0.8288, 0.9956, 0.6154], ["N", 0.6667, 0.1643, 0.6149], ["N", 0.8328, 0.4993, 0.6152], ["N", 0.9946, 0.83, 0.6162], ["N", 0.9964, 0.3301, 0.6166], ["Ga", 0.1662, 0.6671, 0.5715], ["Ga", 0.3328, 0.9994, 0.5712], ["Ga", 0.1654, 0.1665, 0.5718], ["Ga", 0.332, 0.4995, 0.5717], ["Ga", 0.5, 0.833, 0.5716], ["Ga", 0.5006, 0.3338, 0.5708], ["Ga", 0.6664, 0.6666, 0.5714], ["Ga", 0.8327, 0.9993, 0.5716], ["Ga", 0.6671, 0.1664, 0.5712], ["Ga", 0.8339, 0.5007, 0.5716], ["Ga", 0.9992, 0.8326, 0.5722], ["Ga", 0.9998, 0.333, 0.5721], ["N", 0.0, 0.5, 0.5571], ["N", 0.1667, 0.8333, 0.5571], ["N", 0.0, 0.0, 0.5571], ["N", 0.1667, 0.3333, 0.5571], ["N", 0.3333, 0.6667, 0.5571], ["N", 0.3333, 0.1667, 0.5571], ["N", 0.5, 0.5, 0.5571], ["N", 0.6667, 0.8333, 0.5571], ["N", 0.5, 0.0, 0.5571], ["N", 0.6667, 0.3333, 0.5571], ["N", 0.8333, 0.6667, 0.5571], ["N", 0.8333, 0.1667, 0.5571], ["Ga", 0.0, 0.5, 0.5132], ["Ga", 0.1667, 0.8333, 0.5132], ["Ga", 0.0, 0.0, 0.5132], ["Ga", 0.1667, 0.3333, 0.5132], ["Ga", 0.3333, 0.6667, 0.5132], ["Ga", 0.3333, 0.1667, 0.5132], ["Ga", 0.5, 0.5, 0.5132], ["Ga", 0.6667, 0.8333, 0.5132], ["Ga", 0.5, 0.0, 0.5132], ["Ga", 0.6667, 0.3333, 0.5132], ["Ga", 0.8333, 0.6667, 0.5132], ["Ga", 0.8333, 0.1667, 0.5132], ["N", 0.1667, 0.6667, 0.4988], ["N", 0.3333, 1.0, 0.4988], ["N", 0.1667, 0.1667, 0.4988], ["N", 0.3333, 0.5, 0.4988], ["N", 0.5, 0.8333, 0.4988], ["N", 0.5, 0.3333, 0.4988], ["N", 0.6667, 0.6667, 0.4988], ["N", 0.8333, 1.0, 0.4988], ["N", 0.6667, 0.1667, 0.4988], ["N", 0.8333, 0.5, 0.4988], ["N", 0.0, 0.8333, 0.4988], ["N", 1.0, 0.3333, 0.4988], ["Ga", 0.1667, 0.6667, 0.4549], ["Ga", 0.3333, 1.0, 0.4549], ["Ga", 0.1667, 0.1667, 0.4549], ["Ga", 0.3333, 0.5, 0.4549], ["Ga", 0.5, 0.8333, 0.4549], ["Ga", 0.5, 0.3333, 0.4549], ["Ga", 0.6667, 0.6667, 0.4549], ["Ga", 0.8333, 1.0, 0.4549], ["Ga", 0.6667, 0.1667, 0.4549], ["Ga", 0.8333, 0.5, 0.4549], ["Ga", 0.0, 0.8333, 0.4549], ["Ga", 1.0, 0.3333, 0.4549], ["N", 0.0, 0.5, 0.4405], ["N", 0.1667, 0.8333, 0.4405], ["N", 0.0, 0.0, 0.4405], ["N", 0.1667, 0.3333, 0.4405], ["N", 0.3333, 0.6667, 0.4405], ["N", 0.3333, 0.1667, 0.4405], ["N", 0.5, 0.5, 0.4405], ["N", 0.6667, 0.8333, 0.4405], ["N", 0.5, 0.0, 0.4405], ["N", 0.6667, 0.3333, 0.4405], ["N", 0.8333, 0.6667, 0.4405], ["N", 0.8333, 0.1667, 0.4405], ["Ga", 0.0, 0.5, 0.3966], ["Ga", 0.1667, 0.8333, 0.3966], ["Ga", 0.0, 0.0, 0.3966], ["Ga", 0.1667, 0.3333, 0.3966], ["Ga", 0.3333, 0.6667, 0.3966], ["Ga", 0.3333, 0.1667, 0.3966], ["Ga", 0.5, 0.5, 0.3966], ["Ga", 0.6667, 0.8333, 0.3966], ["Ga", 0.5, 0.0, 0.3966], ["Ga", 0.6667, 0.3333, 0.3966], ["Ga", 0.8333, 0.6667, 0.3966], ["Ga", 0.8333, 0.1667, 0.3966], ["N", 0.1667, 0.6667, 0.3822], ["N", 0.3333, 1.0, 0.3822], ["N", 0.1667, 0.1667, 0.3822], ["N", 0.3333, 0.5, 0.3822], ["N", 0.5, 0.8333, 0.3822], ["N", 0.5, 0.3333, 0.3822], ["N", 0.6667, 0.6667, 0.3822], ["N", 0.8333, 1.0, 0.3822], ["N", 0.6667, 0.1667, 0.3822], ["N", 0.8333, 0.5, 0.3822], ["N", 0.0, 0.8333, 0.3822], ["N", 1.0, 0.3333, 0.3822], ["H", 0.3333, 1.0, 0.3593], ["H", 0.1667, 0.1667, 0.3593], ["H", 0.3333, 0.5, 0.3593], ["H", 0.5, 0.8333, 0.3593], ["H", 0.6667, 0.6667, 0.3593], ["H", 0.6667, 0.1667, 0.3593], ["H", 0.8333, 0.5, 0.3593], ["H", 0.0, 0.8333, 0.3593], ["H", 1.0, 0.3333, 0.3593], ["Ga", 0.0054, 0.4987, 0.0016], ["Ga", 0.1698, 0.8357, 0.0003], ["Ga", 0.0027, 0.007, 0.9983], ["Ga", 0.1705, 0.3378, 0.0033], ["Ga", 0.3377, 0.6716, 0.0018], ["Ga", 0.3399, 0.1678, 0.0011], ["Ga", 0.5042, 0.5033, 0.9991], ["Ga", 0.6692, 0.8311, 0.0001], ["Ga", 0.5038, 0.0034, 0.9976], ["Ga", 0.6685, 0.3331, 0.9995], ["Ga", 0.8373, 0.669, 0.0005], ["Ga", 0.8368, 0.1683, 0.999], ["N", 0.1686, 0.6686, 0.0149], ["N", 0.3361, 0.0002, 0.0148], ["N", 0.1727, 0.1694, 0.0147], ["N", 0.3406, 0.506, 0.0152], ["N", 0.5062, 0.838, 0.0141], ["N", 0.5056, 0.3379, 0.0141], ["N", 0.6708, 0.6665, 0.0146], ["N", 0.8338, 0.0008, 0.0142], ["N", 0.6704, 0.1691, 0.0136], ["N", 0.836, 0.5006, 0.0138], ["N", 0.0028, 0.8369, 0.0135], ["N", 0.0003, 0.3317, 0.0158], ["Ga", 0.1669, 0.6672, 0.0586], ["Ga", 0.3339, 0.9999, 0.0582], ["Ga", 0.1672, 0.1662, 0.0583], ["Ga", 0.335, 0.5012, 0.0586], ["Ga", 0.5015, 0.835, 0.0579], ["Ga", 0.501, 0.3344, 0.058], ["Ga", 0.667, 0.6667, 0.0582], ["Ga", 0.8335, 0.0004, 0.0578], ["Ga", 0.6671, 0.1666, 0.0575], ["Ga", 0.8331, 0.4998, 0.058], ["Ga", 0.0005, 0.8343, 0.0577], ["Ga", 0.9991, 0.3323, 0.0589], ["N", 0.0, 0.5, 0.0727], ["N", 0.1667, 0.8333, 0.0727], ["N", 0.0, 0.0, 0.0727], ["N", 0.1667, 0.3333, 0.0727], ["N", 0.3333, 0.6667, 0.0727], ["N", 0.3333, 0.1667, 0.0727], ["N", 0.5, 0.5, 0.0727], ["N", 0.6667, 0.8333, 0.0727], ["N", 0.5, 0.0, 0.0727], ["N", 0.6667, 0.3333, 0.0727], ["N", 0.8333, 0.6667, 0.0727], ["N", 0.8333, 0.1667, 0.0727], ["Ga", 0.0, 0.5, 0.1166], ["Ga", 0.1667, 0.8333, 0.1166], ["Ga", 0.0, 0.0, 0.1166], ["Ga", 0.1667, 0.3333, 0.1166], ["Ga", 0.3333, 0.6667, 0.1166], ["Ga", 0.3333, 0.1667, 0.1166], ["Ga", 0.5, 0.5, 0.1166], ["Ga", 0.6667, 0.8333, 0.1166], ["Ga", 0.5, 0.0, 0.1166], ["Ga", 0.6667, 0.3333, 0.1166], ["Ga", 0.8333, 0.6667, 0.1166], ["Ga", 0.8333, 0.1667, 0.1166], ["N", 0.1667, 0.6667, 0.131], ["N", 0.3333, 1.0, 0.131], ["N", 0.1667, 0.1667, 0.131], ["N", 0.3333, 0.5, 0.131], ["N", 0.5, 0.8333, 0.131], ["N", 0.5, 0.3333, 0.131], ["N", 0.6667, 0.6667, 0.131], ["N", 0.8333, 1.0, 0.131], ["N", 0.6667, 0.1667, 0.131], ["N", 0.8333, 0.5, 0.131], ["N", 0.0, 0.8333, 0.131], ["N", 1.0, 0.3333, 0.131], ["Ga", 0.1667, 0.6667, 0.1749], ["Ga", 0.3333, 1.0, 0.1749], ["Ga", 0.1667, 0.1667, 0.1749], ["Ga", 0.3333, 0.5, 0.1749], ["Ga", 0.5, 0.8333, 0.1749], ["Ga", 0.5, 0.3333, 0.1749], ["Ga", 0.6667, 0.6667, 0.1749], ["Ga", 0.8333, 1.0, 0.1749], ["Ga", 0.6667, 0.1667, 0.1749], ["Ga", 0.8333, 0.5, 0.1749], ["Ga", 0.0, 0.8333, 0.1749], ["Ga", 1.0, 0.3333, 0.1749], ["N", 0.0, 0.5, 0.1893], ["N", 0.1667, 0.8333, 0.1893], ["N", 0.0, 0.0, 0.1893], ["N", 0.1667, 0.3333, 0.1893], ["N", 0.3333, 0.6667, 0.1893], ["N", 0.3333, 0.1667, 0.1893], ["N", 0.5, 0.5, 0.1893], ["N", 0.6667, 0.8333, 0.1893], ["N", 0.5, 0.0, 0.1893], ["N", 0.6667, 0.3333, 0.1893], ["N", 0.8333, 0.6667, 0.1893], ["N", 0.8333, 0.1667, 0.1893], ["Ga", 0.0, 0.5, 0.2332], ["Ga", 0.1667, 0.8333, 0.2332], ["Ga", 0.0, 0.0, 0.2332], ["Ga", 0.1667, 0.3333, 0.2332], ["Ga", 0.3333, 0.6667, 0.2332], ["Ga", 0.3333, 0.1667, 0.2332], ["Ga", 0.5, 0.5, 0.2332], ["Ga", 0.6667, 0.8333, 0.2332], ["Ga", 0.5, 0.0, 0.2332], ["Ga", 0.6667, 0.3333, 0.2332], ["Ga", 0.8333, 0.6667, 0.2332], ["Ga", 0.8333, 0.1667, 0.2332], ["N", 0.1667, 0.6667, 0.2476], ["N", 0.3333, 1.0, 0.2476], ["N", 0.1667, 0.1667, 0.2476], ["N", 0.3333, 0.5, 0.2476], ["N", 0.5, 0.8333, 0.2476], ["N", 0.5, 0.3333, 0.2476], ["N", 0.6667, 0.6667, 0.2476], ["N", 0.8333, 1.0, 0.2476], ["N", 0.6667, 0.1667, 0.2476], ["N", 0.8333, 0.5, 0.2476], ["N", 0.0, 0.8333, 0.2476], ["N", 1.0, 0.3333, 0.2476], ["H", 0.3333, 1.0, 0.2704], ["H", 0.1667, 0.1667, 0.2704], ["H", 0.3333, 0.5, 0.2704], ["H", 0.5, 0.8333, 0.2704], ["H", 0.6667, 0.6667, 0.2704], ["H", 0.6667, 0.1667, 0.2704], ["H", 0.8333, 0.5, 0.2704], ["H", 0.0, 0.8333, 0.2704], ["H", 1.0, 0.3333, 0.2704], ["N", 0.7999, 0.6447, 0.6731], ["O", 0.2567, 0.0949, 0.7247], ["O", 0.1811, 0.225, 0.8514], ["O", 0.9319, 0.1362, 0.7277], ["O", 0.8082, 0.4958, 0.7755], ["O", 0.2105, 0.4753, 0.8591], ["O", 0.3449, 0.0756, 0.8348], ["O", 0.6735, 0.3355, 0.9562], ["O", 0.9191, 0.1518, 0.9012], ["Sc", 0.2377, 0.9747, 0.8748], ["Hf", 0.8467, 0.4912, 0.9373], ["O", 0.9611, 0.9751, 0.6719], ["Sc", 0.0318, 0.8777, 0.9342], ["O", 0.6864, 0.8142, 0.9585], ["O", 0.3892, 0.9935, 0.9027], ["Hf", 0.8075, 0.9843, 0.9334], ["O", 0.5438, 0.9114, 0.7838], ["Hf", 0.493, 0.7997, 0.8712], ["Hf", 0.6162, 0.7935, 0.7626], ["O", 0.1674, 0.5299, 0.7248], ["N", 0.1713, 0.8531, 0.6731], ["O", 0.3472, 0.8651, 0.7193], ["Hf", 0.7376, 0.1078, 0.8754], ["Sc", 0.1712, 0.6778, 0.6991], ["Hf", 0.3171, 0.5668, 0.8191], ["O", 0.3383, 0.6854, 0.9603], ["N", 0.1549, 0.0437, 0.906], ["O", 0.5138, 0.6851, 0.8387], ["O", 0.0439, 0.9248, 0.8513], ["Hf", 0.5026, 0.1726, 0.9292], ["O", 0.3254, 0.96, 0.7772], ["Hf", 0.9217, 0.9125, 0.8151], ["N", 0.3072, 0.7672, 0.8416], ["Sc", 0.9856, 0.8184, 0.6901], ["Hf", 0.618, 0.566, 0.8199], ["O", 0.8395, 0.333, 0.7171], ["O", 0.2103, 0.3698, 0.7957], ["N", 0.6452, 0.9269, 0.9006], ["Hf", 0.1585, 0.971, 0.7623], ["N", 0.2057, 0.354, 0.9104], ["O", 0.6423, 0.9783, 0.7222], ["O", 0.4893, 0.6902, 0.7237], ["Hf", 0.8214, 0.9798, 0.7009], ["O", 0.5104, 0.5282, 0.9575], ["O", 0.6699, 0.2283, 0.897], ["Sc", 0.9032, 0.4414, 0.8083], ["O", 0.1808, 0.3586, 0.9628], ["O", 0.4142, 0.4351, 0.8341], ["N", 0.8545, 0.2967, 0.8465], ["Hf", 0.6747, 0.6543, 0.9261], ["O", 0.473, 0.4814, 0.669], ["Hf", 0.8991, 0.7322, 0.8725], ["O", 0.6322, 0.1792, 0.7806], ["O", 0.9827, 0.6545, 0.7195], ["Sc", 0.4963, 0.007, 0.7518], ["O", 0.8411, 0.6571, 0.9575], ["Sc", 0.345, 0.533, 0.9367], ["Sc", 0.6821, 0.1722, 0.696], ["Hf", 0.6033, 0.6009, 0.7006], ["O", 0.8215, 0.1337, 0.6723], ["O", 0.1013, 0.7699, 0.8911], ["O", 0.4282, 0.2829, 0.9015], ["O", 0.3452, 0.1772, 0.6685], ["Sc", 0.4859, 0.8272, 0.693], ["O", 0.9957, 0.4775, 0.9605], ["Hf", 0.1393, 0.6217, 0.868], ["O", 0.3634, 0.184, 0.9597], ["O", 0.8009, 0.952, 0.7838], ["N", 0.7849, 0.7357, 0.8371], ["N", 0.118, 0.0891, 0.7896], ["Hf", 0.0403, 0.2978, 0.8333], ["O", 0.1688, 0.829, 0.9579], ["Hf", 0.414, 0.9497, 0.819], ["O", 0.7002, 0.5056, 0.7253], ["Sc", 0.7388, 0.0876, 0.8045], ["O", 0.9441, 0.5833, 0.8511], ["O", 0.6816, 0.6596, 0.7778], ["O", 0.9898, 0.8025, 0.7862], ["Sc", 0.0335, 0.341, 0.705], ["O", 0.7512, 0.7868, 0.7264], ["Hf", 0.3337, 0.8415, 0.9355], ["O", 0.3216, 0.6855, 0.6702], ["Hf", 0.3362, 0.0222, 0.6937], ["O", 0.5332, 0.1735, 0.7245], ["Hf", 0.8572, 0.6861, 0.7532], ["N", 0.0099, 0.0249, 0.9564], ["O", 0.0105, 0.5077, 0.6719], ["Hf", 0.0465, 0.2052, 0.7672], ["N", 0.5906, 0.9957, 0.843], ["Sc", 0.0286, 0.072, 0.8787], ["O", 0.6882, 0.3243, 0.6689], ["O", 0.5034, 0.0121, 0.6707], ["Hf", 0.3486, 0.3852, 0.88], ["Hf", 0.6194, 0.3336, 0.7595], ["O", 0.4277, 0.6347, 0.7801], ["O", 0.3138, 0.6995, 0.9002], ["Hf", 0.771, 0.4054, 0.8701], ["Sc", 0.2094, 0.1966, 0.9385], ["O", 0.4446, 0.4409, 0.7251], ["O", 0.8501, 0.1661, 0.9572], ["N", 0.4904, 0.0093, 0.9561], ["N", 0.8517, 0.8381, 0.9068], ["Sc", 0.3013, 0.293, 0.6986], ["O", 0.9565, 0.4534, 0.9034], ["O", 0.8993, 0.0735, 0.8399], ["N", 0.9321, 0.2639, 0.7918], ["O", 0.1038, 0.5226, 0.8179], ["N", 0.7623, 0.5514, 0.9012], ["Sc", 0.0168, 0.3291, 0.9314], ["Sc", 0.3104, 0.2348, 0.8141], ["O", 0.4933, 0.5871, 0.9003], ["O", 0.1788, 0.3116, 0.7329], ["O", 0.6733, 0.4314, 0.8356], ["O", 0.6493, 0.8169, 0.6724], ["Sc", 0.3231, 0.5108, 0.7448], ["Hf", 0.8337, 0.4905, 0.6937], ["O", 0.001, 0.8831, 0.7325], ["O", 0.1567, 0.319, 0.6731], ["O", 0.4819, 0.3372, 0.785]]}, "definitions": "The barrier for holes is the channel's valence edge less the insulator's, and that for electrons is the insulator's conduction edge less the channel's. By our own rule, the glass's valence edge passes over one filled level for every 20 anions, which in oxides usually puts it 0.2 to 0.7 eV under the highest, and with nitrogen can put it further. Its conduction edge passes over up to as many empty levels that are spread over fewer than ten atoms.", "run_times": ["r²SCAN and HSE06 on the channel's crystal (4 atoms): 11 s on 16 vCPUs (Intel Xeon).", "melt, quench and vibrations of the glass with PET-MAD, 6 runs (105 atoms): 1,985 to 2,296 s each on 4 vCPUs (AMD EPYC).", "r²SCAN relaxation of the glass in the DFT code, 6 runs (105 atoms): 165 to 854 s each on 16 vCPUs (AMD EPYC, Intel Xeon).", "levels of the glass in the DFT code, once with HSE06 and twice with dielectric-dependent PBE0, 6 runs (105 atoms): 443 to 799 s each on 16 vCPUs (AMD EPYC, Intel Xeon).", "melt and quench of the insulator on the channel with PET-MAD, 10 runs (287 atoms): 928 to 1,371 s each on 16 vCPUs (AMD EPYC, Intel Xeon).", "r²SCAN relaxation of the stack in the DFT code, 10 runs (377 atoms): 457 to 1,034 s each on 16 vCPUs (AMD EPYC, Intel Xeon)."]}